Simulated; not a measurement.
{"formula": "La5Mg2In", "space_group": "I4/mmm", "property": "Bader charges", "method": {"name": "r²SCAN, with Bader's analysis of the density", "program": "our DFT code", "known_error": "In our tests on over 100 crystals, our DFT code's and VASP's mean charges of an element differed by 0.01 e in the median, and by about 0.3 e at most, in perchlorates, where our DFT code's match a calculation with all the electrons."}, "notes": ["Sites are numbered by element in the order of the structure's list, and are given only where an element's atoms differ by 0.05 e or more.", "A Bader charge is not an oxidation state: in a salt it's usually smaller, and in an alloy it also counts how the atoms share the space.", "Our own script averages the atoms' charges, and gives any maximum of the density on a bond between two like atoms of a non-metal or metalloid to those atoms.", "Electrons between the atoms, as in an electride, count as an atom's unless the density has a maximum there."], "caution": "The crystal's structure or ground state is in some doubt; see the notes after the results.", "values": {"mean_charges_e": {"La": 0.52, "Mg": -0.45, "In": -1.68}, "charges_of_unlike_sites_e": {"La1": 0.06, "La2": 0.63}, "mean_basin_volumes_Å3": {"La": 32.1, "Mg": 29.1, "In": 41.5}}, "structure": {"cell": {"a": 8.35, "c": 7.47}, "sites": [["La", "2a", 0, 0, 0], ["La", "8f", 0.25, 0.25, 0.25], ["Mg", "4c", 0, 0.5, 0], ["In", "2b", 0, 0, 0.5]], "relaxed_in": "r²SCAN", "starting_structure": "a calculated one from the Alexandria database"}, "ground_state": {"method": "r²SCAN", "program": "our DFT code", "energy_above_hull_meV_per_atom": 81, "magnetic_order": "antiferromagnetic"}, "notes_on_the_results": {"notes": ["The remaining notes are on the crystal's structure and ground state.", "DFT often gives a metal weak moments that the real one lacks, so this one's may not be real."]}, "run_times": {"this_property": ["Our DFT code, r²SCAN single point with Bader charges, 2 runs (16 atoms, 180 k-points, spin-polarised): 47 to 69 s each on 16 vCPUs (AMD EPYC)."]}}